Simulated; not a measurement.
{"formula": "Ca3SiO", "space_group": "Pnma", "property": "point defect", "of": {"defect": "Tm on Ca's site", "site": ["Ca", "4c", -0.0016, 0.25, 0.035]}, "method": {"name": "HSE06 supercell at one k-point, with the atoms held where r²SCAN left them after a search in PBEsol, and corrected for its size, with the 4f electrons of Tm held in the core, as many as Tm³⁺ has", "program": "VASP 6.6.1, with our DFT code for the band gap and the permittivities, and pydefect 0.10.1 for the correction", "known_error": "This sort of defect wasn't checked systematically, but donors' levels deeper than 0.1 eV were 0.3 eV from measured ones on average, and anion vacancies' 0.5 eV; any level at which the 4f shell of Tm gains or loses an electron is missing, and so is any charge that needs one."}, "notes": ["Only the nearest neighbours are listed, so longer bonds may be left out.", "A shallow level's depth isn't the hybrid's own, since the model takes its mass and permittivity from the study in r²SCAN."], "caution": "Some of these results are doubtful; see the notes after them.", "structure": {"cell": {"a": 6.638, "b": 9.396, "c": 6.656}, "sites": [["Ca", "4c", -0.0016, 0.25, 0.035], ["Ca", "8d", 0.2366, 0.5177, 0.2634], ["Si", "4c", 0.0055, 0.25, 0.5009], ["O", "4a", 0, 0, 0]], "relaxed_in": "r²SCAN", "starting_structure": "a measured one from the Crystallography Open Database"}, "values": {"host_band_gap_eV": 0.61, "stable_charges": [1, 0], "further_charges_may_be_stable": true, "transition_levels": [{"charges": "+1/0", "above_valence_band_eV": 0.61, "below_conduction_band_eV": 0.0, "kind": "shallow donor"}]}, "ground_state": {"method": "r²SCAN", "program": "our DFT code", "energy_above_hull_meV_per_atom": 0, "magnetic_order": "none"}, "notes_on_the_results": {"notes": ["Charges from +1 to −1 were calculated, in a supercell of 80 atoms whose images lie 13.3 Å apart. There, at one mean-value k-point, away from Γ, VASP relaxed ten defect structures with PBEsol, and then, with r²SCAN, the best at each charge that the defect held. A relaxation stops, often at its first step in the second functional, once it is predicted to gain under 4 meV more in the first or 8 meV in the second, and that gain is counted. One that runs out of steps may have up to 50 meV left. The size correction (after Kumagai and Oba) uses a static permittivity of 28 to 32 by axis, from our DFT code's perturbation theory with r²SCAN. That functional gives this crystal a direct gap of only 0.33 eV, so the permittivity is a rough one, from a coarse k-mesh that avoids the points of high symmetry. Of two sites it is on the one that is lowest at a charge of +1, by 0.04 eV in PBEsol. Its other charges were started only there, and on another site its levels may differ.", "VASP then ran HSE06 on two of the defect's structures and on the perfect cell, with the atoms held. Those are the states that were stable in r²SCAN or might become so, and the hybrid hasn't tested any other charge. The valence-band top is the perfect cell's highest level, moved by r²SCAN's step from its k-point to the true top, and the gap of 0.6 eV is HSE06's by our DFT code.", "As the Fermi level rises through the gap, the defect's charge goes from +1 to 0. (+1/0) is shallow: no deeper state of its electron was found, and a hydrogen-like model with a calculated band mass of 0.18 free-electron masses binds it by under 0.01 eV. No negative state was found to be stable in the gap.", "Counting from the valence-band top, the study from r²SCAN's energies, in the same gap, has (+1/0) shallow, under 0.01 eV from the conduction-band bottom by a hydrogen-like model.", "At a charge of +1, it has 2 O at 2.25 Å and 2 Si at 2.94 to 3.17 Å, where Ca had 2 O at 2.36 Å and 2 Si at 3.10 to 3.28 Å.", "In HSE06 some of the charge is in a band at a charge of 0, so that state is left out.", "The 4f electrons of Tm are held in the core, so any band edge, level or trapping that they would bring is left out. At a charge of −1 the extra electrons spread widely from each of the search's usual starting structures that settled in PBEsol, whose conduction band lies too low. So three distorted starting structures were relaxed again at a k-point where that band lies 0.40 eV higher. None gave a settled structure with those electrons localised in the gap. A DX centre isn't ruled out.", "These further numbers aren't settled. A state at a charge of 0 isn't counted, since some of the charge is in a band. If it is counted, then by HSE06's own states, at +1 and 0, (+1/0) lies 0.26 eV inside the conduction band. The energy of so spread an electron depends on the cell. At its one k-point, the perfect crystal's lowest empty level lies 0.40 eV above the conduction-band bottom, and the electron gains up to 0.08 eV by exchange with itself.", "The remaining notes are on the crystal's structure and ground state.", "In r²SCAN, a gap as narrow as this crystal's is often half the real one, or less."]}, "run_times": {"this_property": ["Our DFT code, r²SCAN single point (20 atoms, 24 k-points): 11 s on 4 vCPUs (AMD EPYC).", "Our DFT code, HSE06 single point (20 atoms, 32 k-points): 1.8 min on 16 vCPUs (AMD EPYC).", "Our DFT code, r²SCAN single point with band energies (20 atoms, 54 k-points, bands at 4 k-points): 20 s on 4 vCPUs (AMD EPYC).", "Our DFT code, r²SCAN DFPT permittivity and Born charges with their ground state (20 atoms, 24 k-points): 2.4 min on 16 vCPUs (AMD EPYC).", "Our DFT code, r²SCAN DFPT Γ-point phonons with their ground state (20 atoms, 24 k-points): 23 min on 16 vCPUs (AMD EPYC).", "pydefect, finite-size charge corrections, 10 runs: 2 to 4 s each on 4 vCPUs, summing to 26 s.", "Its runs, timed or not, include those on the perfect crystal, and the semilocal search for the defect's structures."]}}